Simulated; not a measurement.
{"formula": "K3Ce3PaS8", "space_group": "R-3m", "property": "band gap", "method": {"name": "HSE06, without phonons or spin–orbit coupling", "program": "dft", "known_error": "We have no test on such magnets, and in our tests on four magnetic dioxides of actinides HSE06 missed the measured gap by 0.3 eV on average."}, "notes": ["Spin–orbit coupling, which is left out, splits a partly filled f shell, and may change this gap markedly.", "The remaining notes are on the crystal's structure and ground state.", "Few compounds of Pa have been made, so a missing competing phase is likelier than usual.", "r²SCAN leaves the 4f electron of trivalent Ce at the Fermi level, which can make an insulator a metal. A partly filled 4f shell has several states in r²SCAN, and a calculation can end in one that is up to 0.1 eV per atom above the lowest.", "A partly filled 5f shell has several states in r²SCAN, and a calculation can end in one that is up to 0.1 eV per atom above the lowest, with another gap and another ranking of the magnetic orders.", "r²SCAN puts the filled 5f levels of protactinium too high and the empty ones too low, so the real gap may be much wider than r²SCAN's.", "r²SCAN+rVV10 can choose the wrong magnetic order, or give one to a crystal that really has none."], "caution": "The crystal's structure or ground state is in some doubt; see the notes after the results.", "structure": {"cell": {"a": 8.374, "c": 21.923}, "sites": [["K", "9d", 0.5, 0, 0.5], ["Ce", "9e", 0.5, 0, 0], ["Pa", "3a", 0, 0, 0], ["S", "6c", 0, 0, 0.2637], ["S", "18h", 0.1598, 0.8402, 0.0672]], "relaxed_in": "r²SCAN+rVV10", "starting_structure": "a calculated one from the Alexandria database"}, "values": {"band_gap_eV": 1.75, "gap_type": "direct", "valence_top_at": "Γ", "conduction_bottom_at": "Γ", "least_direct_gap_eV": 1.75, "band_gap_with_spin_orbit_eV": null}, "ground_state": {"method": "r²SCAN+rVV10", "program": "dft", "energy_above_hull_meV_per_atom": 30, "band_gap_eV": 0.52, "band_gap_with_spin_orbit_eV": 0.4, "magnetic_order": "ferromagnetic", "kind_of_order_is_decided_in_this_method": false}, "notes_on_the_results": {"notes": ["Both edges belong to the majority spin.", "HSE06 with spin–orbit coupling isn't set up here for magnets. The change that the coupling makes in r²SCAN+rVV10 would leave a gap of 1.63 eV, but what it does to this partly filled shell there needn't hold in HSE06.", "The remaining notes are on the crystal's structure and ground state.", "The ground state's moments on protactinium are the spins alone, without the orbital moments that spin–orbit coupling brings. The real moments on protactinium, and their order, may be quite different, or they may vanish.", "The magnetic order is undecided, since the lowest states are too close to rank with confidence.", "The magnetic order is in doubt, since the runs that ranked the orders may have filled the orbitals differently."]}, "run_times": {"this_property": ["HSE06 single point with band energies, 2 runs (15 atoms, 16 k-points, bands at 2 k-points, spin-polarised): 4.6 to 15 min each on 16 vCPUs (Intel Xeon).", "PBEsol+U single point, 2 runs (15 atoms, 9 k-points, spin-polarised): 24 s to 4.1 min each on 4 vCPUs (Intel Xeon).", "PBEsol+U search for the lowest filling of the orbitals (15 atoms, 9 k-points, spin-polarised, light settings): 2.8 min on 4 vCPUs (Intel Xeon).", "Together these used 5.7 vCPU-hours."]}}